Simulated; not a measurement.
{"formula": "Cu9Ga4", "space_group": "P-43m", "property": "relaxed structure and formation energy", "method": {"name": "r²SCAN", "program": "dft", "known_error": "On alloys and other crystals with few anions or none in our tests, it missed measured formation enthalpies by 0.05 eV per atom and volumes by 1.5% on average. Its competing phases and elements may have used any of our builds. Put on one zero, their energies agreed within 0.13 meV per atom in nine of ten, but about one magnetic run in fifty ended in another state."}, "notes": ["A learned potential took the relaxation's first steps, and DFT finished it. No distortion of lower symmetry was looked for, except any that an order of spins or orbitals brings, so the crystal may be unstable against one.", "The hull is built from a list of measured and predicted phases of these elements, in the same method. Most of those were relaxed by a learned potential and then loosely by DFT, which in a few left the potential's cell as it was.", "In our tests the cohesive energies of 22 transition metals missed by 0.4 eV per atom on average, and a compound carries its elements' errors in proportion.", "The states at the Fermi level are averaged over about 0.1 eV.", "A label such as Cu1 counts that element's sites, in the structure's order.", "The formation energy is relative to fcc Cu and α-Ga.", "Our list of phases has no other structure of this formula, so none was compared."], "structure": {"cell": {"a": 8.651}, "sites": [["Cu", "4e", 0.1047, 0.1047, 0.1047], ["Cu", "4e", 0.33, 0.33, 0.33], ["Cu", "4e", 0.826, 0.826, 0.826], ["Cu", "6f", 0.3554, 0, 0], ["Cu", "6g", 0.1444, 0.5, 0.5], ["Cu", "12i", 0.183, 0.183, 0.5299], ["Ga", "4e", 0.6227, 0.6227, 0.6227], ["Ga", "12i", 0.3091, 0.3091, 0.0343]], "relaxed_in": "r²SCAN", "before_relaxation": {"source": "a calculated one from the Materials Project", "space_group": "P-43m", "cell": {"a": 8.649}, "sites": [["Cu", "4e", 0.1046, 0.1046, 0.1046], ["Cu", "4e", 0.3294, 0.3294, 0.3294], ["Cu", "4e", 0.8266, 0.8266, 0.8266], ["Cu", "6f", 0.3546, 0, 0], ["Cu", "6g", 0.1451, 0.5, 0.5], ["Cu", "12i", 0.183, 0.183, 0.529], ["Ga", "4e", 0.6231, 0.6231, 0.6231], ["Ga", "12i", 0.3092, 0.3092, 0.0334]]}}, "values": {"formation_energy_eV_per_atom": -0.118, "energy_above_hull_meV_per_atom": 0, "cohesive_energy_eV_per_atom": 3.69, "band_gap_eV": 0.0, "states_at_fermi_level_per_eV_per_atom": 0.21, "unenhanced_sommerfeld_coefficient_mJ_per_K2_per_mol_of_atoms": 0.49, "density_g_per_cm3": 8.73, "volume_Å3_per_atom": 12.45, "magnetic_order": "none", "dimensions_of_bonding": 3, "is_polar": false, "nearest_neighbours_Å": {"Cu–Cu": 2.45, "Cu–Ga": 2.45}, "neighbours": {"Cu1": "9 Cu (3 at 2.52 and 6 at 2.56 Å) and 3 Ga at 2.57 Å [icosahedron]", "Cu2": "6 Cu (3 at 2.50 and 3 at 2.63 Å) and 6 Ga (3 at 2.57 and 3 at 2.60 Å) [distorted icosahedron]", "Cu3": "4 Ga (3 at 2.45 and 1 at 3.05 Å) and 9 Cu (6 at 2.56 and 3 at 2.64 Å)", "Cu4": "9 Cu at 2.45 to 2.70 Å and 4 Ga at 2.72 Å", "Cu5": "7 Cu (1 at 2.50, 2 at 2.63 and 4 at 2.77 Å) and 6 Ga (2 at 2.51, 2 at 2.52 and 2 at 2.80 Å)", "Cu6": "6 Cu at 2.45 to 2.77 Å and 5 Ga (1 at 2.51, 2 at 2.55 and 2 at 2.58 Å)", "Ga1": "10 Cu (6 at 2.51, 3 at 2.60 and 1 at 3.05 Å) and 3 Ga at 3.00 Å", "Ga2": "11 Cu at 2.45 to 2.80 Å"}, "lowest_mixture_of_other_formulas": [{"formula": "Cu3Ga", "space_group": "P6_3/mmc", "share_of_atoms": 0.643, "formation_energy_eV_per_atom": -0.105, "structure_is_from": "the Materials Project"}, {"formula": "Cu10Ga7", "space_group": "C2/m", "share_of_atoms": 0.357, "formation_energy_eV_per_atom": -0.121, "structure_is_by_analogy": true}], "energy_above_that_mixture_meV_per_atom": -7}, "notes_on_the_results": {"notes": ["The relaxed crystal is itself among the listed phases, one from the Materials Project, and the Materials Project or the COD lists a sample in its space group.", "No lower state came from starting with parallel spins."]}, "run_times": {"relaxation_and_ground_state": ["The learned potential PET-MAD, first guess at the structure, which DFT may not use (52 atoms): 16 s on 4 vCPUs (Intel Xeon).", "r²SCAN single point, 5 runs (52 atoms): from 20 s (54 k-points, light settings) to 60 s (54 k-points, spin-polarised, light settings) on 16 vCPUs (Intel Xeon), summing to 3.4 min.", "r²SCAN relaxation (52 atoms, 54 k-points, 5 steps): 96 s on 16 vCPUs (Intel Xeon).", "r²SCAN single point with band energies (52 atoms, 5×5×5 k-mesh, bands at 36 k-points): 2.7 min on 16 vCPUs (Intel Xeon).", "Together these used 2.1 vCPU-hours."]}}